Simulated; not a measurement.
{"formula": "Ni3Pd3Pt2", "space_group": "Immm", "property": "Bader charges", "method": {"name": "r²SCAN, with Bader's analysis of the density", "program": "our DFT code", "known_error": "In our tests on over 100 crystals, our DFT code's and VASP's mean charges of an element differed by 0.01 e in the median, and by about 0.3 e at most, in perchlorates, where our DFT code's match a calculation with all the electrons."}, "notes": ["Sites are numbered by element in the order of the structure's list, and are given only where an element's atoms differ by 0.05 e or more.", "A Bader charge is not an oxidation state: in a salt it's usually smaller, and in an alloy it also counts how the atoms share the space.", "Our own script averages the atoms' charges, and gives any maximum of the density on a bond between two like atoms of a non-metal or metalloid to those atoms.", "Electrons between the atoms, as in an electride, count as an atom's unless the density has a maximum there.", "The values leave out spin–orbit coupling.", "The remaining notes are on the crystal's structure and ground state.", "r²SCAN can give a metal moments that are too large, or that the real one lacks, and can choose the wrong order."], "structure": {"cell": {"a": 3.708, "b": 3.859, "c": 15.228}, "sites": [["Ni", "2a", 0, 0, 0], ["Ni", "4j", 0.5, 0, 0.376], ["Pd", "2c", 0.5, 0.5, 0], ["Pd", "4j", 0.5, 0, 0.1197], ["Pt", "4i", 0, 0, 0.2523]], "relaxed_in": "r²SCAN", "starting_structure": "a calculated one from the Alexandria database"}, "values": {"mean_charges_e": {"Ni": 0.35, "Pd": -0.16, "Pt": -0.28}, "charges_of_unlike_sites_e": {"Ni1": 0.28, "Ni2": 0.38, "Pd1": -0.26, "Pd2": -0.12}, "mean_basin_volumes_Å3": {"Ni": 10.8, "Pd": 14.8, "Pt": 16.1}}, "ground_state": {"method": "r²SCAN", "program": "our DFT code", "energy_above_hull_meV_per_atom": 68, "magnetic_order": "ferromagnetic"}, "run_times": {"this_property": ["Our DFT code, r²SCAN single point with Bader charges (8 atoms, 784 k-points, spin-polarised): 46 s on 16 vCPUs (AMD EPYC)."]}}